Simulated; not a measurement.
{"material": "amorphous La₀.₈Si₀.₂O₀.₉₇N₀.₄₂ on monolayer MoS₂", "family": "amorphous insulators on monolayer channels", "design": {"channel": "MoS2", "host": "La", "guest": "Si", "share": 0.2, "nitrogen": 0.3}, "what": "one periodic stack of amorphous La₀.₈Si₀.₂O₀.₉₇N₀.₄₂ and monolayer MoS₂, with two interfaces", "formula": "La36Mo12H8N20O46S24Si9", "method": "A stack is periodic, with one perfect trigonal prismatic sheet of 12 formula units between the two faces of a film of the insulator. The film was melted and quenched alone by the learned potential PET-MAD, with every mass set to 25 u, and four hydrogens on each face, which extra anions balance (two H₂O in an oxide). Restraints kept it within 21 Å, the anions apart, and each hydrogen on an anion near its face. That potential, with D3's dispersion, laid the sheet on the film and set the stack's height. Then r²SCAN+rVV10 relaxed its atoms for up to about eight steps at Γ, and r²SCAN at one other k-point lined up the sheet and the film's middle by the potentials at their atoms. The insulator's edges are medians over 6 cells of the glass alone, which PET-MAD quenched and r²SCAN relaxed. They are from PBE0 with 1/ε∞ of exact exchange, in one snapshot of PET-MAD's zero-point and 300 K vibrations. The sheet is cut from the 2H crystal, as r²SCAN+rVV10 relaxes that. Its edges are the free sheet's in HSE06, each moved as spin–orbit coupling moves r²SCAN's. The code is our DFT code, but for the crystal, the spin–orbit shifts and the glass's ε∞, which are VASP's.", "check_against_measurements": {"summary": "This method failed its check, against 20 barriers for holes by photoemission on MoS₂ and WS₂ of one or more layers. A change of insulator was 1.31 eV off (root mean square), where 0.5 was allowed and predicting no change gives 1.28. The values were 1.0 eV off, and the worst, one each of TiO₂ and ZnO, 2.5 eV. Three changes of channel on silica were 0.95 eV off, against 0.57. Six conduction edges by internal photoemission were from 0.4 eV too low to 1.4 eV too high. These figures are from before hydrogen was tethered to the anions in the melt. The channel's gap, which the barrier for electrons subtracts, is unchecked, as are the density, the permittivity and the bonds.", "properties": {}}, "caveats": ["The barriers rest on the dipoles of the film's faces, which the potential and the assumed amount of hydrogen set, and the standard errors leave that out. The potential feels no long-range field, and nothing keeps a film unpolarised. So a stack's barriers are for the film's middle, between faces whose own can differ by 2 eV. An insulator that is grown on a sheet may meet it quite differently, and its screening of the sheet's gap isn't included.", "A stack has a gap if r²SCAN gives it over 0.3 eV at its one k-point. The others are averaged in, and the mean is unsound if they are the majority.", "By our own rule, a cell is partly crystallised if its cations' strongest Bragg peak is over half a perfect crystal's. Glassy ones have 0.15 to 0.4 of it, and some lie between.", "The hybrid's gaps of these glasses can miss those of real films by about 2 eV either way. Silica's is 9.9 eV against a measured 8.9 (Afanas'ev and Stesmans, 2000).", "The quick quench leaves defects in some films, such as molecules of water, or silicon with under four anions."], "this_stack": {"electron_barrier_ev": null, "hole_barrier_ev": null, "r2scan_gap_at_one_k_point_ev": 0.032}, "mean_of_all_stacks": {"electron_barrier_ev": null, "hole_barrier_ev": null, "percent_with_a_gap": 6.667}, "partly_crystallised": false, "strongest_bragg_peak_of_the_cations": 0.231, "closest_pair_across_without_hydrogen": {"atoms": "S–O", "angstrom": 2.69}, "hydrogens_on_no_anion": 0, "oxygens_with_two_or_more_hydrogens": 0, "silicons_with_under_four_anions": 0, "quench_ps": 15.0, "structure_from_learned_potential": {"lattice_angstrom": [[11.0, 0.0, 0.0], [-5.5, 9.526, 0.0], [0.0, 0.0, 25.019]], "sites_fractional": [["Mo", 0.1466, 0.6913, 0.0548], ["S", 0.8111, 0.356, 0.9902], ["S", 0.8069, 0.357, 0.112], ["Mo", 0.3109, 0.0212, 0.0536], ["S", 0.9816, 0.692, 0.9924], ["S", 0.9767, 0.6895, 0.116], ["Mo", 0.1435, 0.1883, 0.0531], ["S", 0.8112, 0.8554, 0.9899], ["S", 0.808, 0.8518, 0.1135], ["Mo", 0.3114, 0.5227, 0.0534], ["S", 0.9782, 0.1891, 0.9904], ["S", 0.9769, 0.1879, 0.1152], ["Mo", 0.4774, 0.856, 0.0527], ["S", 0.1441, 0.5255, 0.9925], ["S", 0.1443, 0.5218, 0.1163], ["Mo", 0.4787, 0.3548, 0.0526], ["S", 0.1448, 0.0225, 0.991], ["S", 0.1423, 0.0229, 0.1151], ["Mo", 0.6434, 0.6879, 0.0514], ["S", 0.3114, 0.3542, 0.9917], ["S", 0.3114, 0.3544, 0.115], ["Mo", 0.8107, 0.0211, 0.0527], ["S", 0.476, 0.6879, 0.9902], ["S", 0.4802, 0.6911, 0.1143], ["Mo", 0.6418, 0.1872, 0.0521], ["S", 0.3098, 0.8553, 0.9916], ["S", 0.3141, 0.8568, 0.1161], ["Mo", 0.8108, 0.5248, 0.0522], ["S", 0.4759, 0.1873, 0.9901], ["S", 0.4779, 0.1891, 0.1157], ["Mo", 0.9769, 0.8556, 0.053], ["S", 0.6443, 0.5215, 0.9894], ["S", 0.6437, 0.5235, 0.1145], ["Mo", 0.9778, 0.3556, 0.0529], ["S", 0.6453, 0.0225, 0.9905], ["S", 0.6449, 0.023, 0.1154], ["O", 0.6254, 0.4419, 0.4232], ["O", 0.455, 0.6527, 0.742], ["La", 0.0139, 0.136, 0.7508], ["La", 0.9959, 0.4189, 0.8407], ["La", 0.0025, 0.0316, 0.6042], ["O", 0.5035, 0.5314, 0.6453], ["O", 0.6972, 0.0075, 0.4874], ["La", 0.2504, 0.2296, 0.8576], ["La", 0.5075, 0.1954, 0.4265], ["N", 0.4318, 0.9853, 0.4822], ["La", 0.7754, 0.3846, 0.7216], ["N", 0.0779, 0.7132, 0.6374], ["O", 0.6361, 0.4917, 0.7473], ["Si", 0.9932, 0.3382, 0.6453], ["La", 0.6619, 0.4651, 0.8391], ["La", 0.9413, 0.2303, 0.4998], ["O", 0.4154, 0.2485, 0.7948], ["O", 0.7469, 0.781, 0.4509], ["O", 0.9137, 0.5818, 0.8761], ["O", 0.9857, 0.1812, 0.2924], ["La", 0.0123, 0.7863, 0.8117], ["O", 0.0172, 0.448, 0.4532], ["N", 0.5689, 0.9131, 0.2985], ["La", 0.6754, 0.8946, 0.3896], ["La", 0.2615, 0.2263, 0.3523], ["La", 0.4628, 0.6379, 0.8437], ["La", 0.7585, 0.6071, 0.3556], ["O", 0.7619, 0.8856, 0.6137], ["Si", 0.2341, 0.2195, 0.5121], ["O", 0.905, 0.3245, 0.2164], ["La", 0.3949, 0.3999, 0.7253], ["O", 0.1252, 0.4973, 0.2857], ["O", 0.4642, 0.4522, 0.8736], ["La", 0.4962, 0.3517, 0.2387], ["N", 0.9073, 0.2518, 0.701], ["Si", 0.9236, 0.5835, 0.6154], ["N", 0.4055, 0.5192, 0.2386], ["O", 0.4561, 0.2499, 0.6647], ["O", 0.5614, 0.6325, 0.3457], ["O", 0.3646, 0.7067, 0.5442], ["N", 0.9761, 0.5517, 0.7676], ["O", 0.4695, 0.2212, 0.3233], ["La", 0.6461, 0.724, 0.255], ["La", 0.278, 0.7507, 0.4572], ["La", 0.8445, 0.4976, 0.4686], ["La", 0.7065, 0.0621, 0.6527], ["O", 0.1745, 0.3901, 0.8881], ["O", 0.8752, 0.5805, 0.5538], ["O", 0.6723, 0.9077, 0.7313], ["O", 0.1563, 0.4648, 0.6566], ["La", 0.3776, 0.063, 0.7438], ["N", 0.2182, 0.9232, 0.2289], ["N", 0.2558, 0.7861, 0.3597], ["O", 0.2439, 0.6522, 0.8307], ["La", 0.3127, 0.4909, 0.5851], ["N", 0.9714, 0.2267, 0.5947], ["N", 0.5822, 0.0547, 0.5778], ["La", 0.3509, 0.6374, 0.3267], ["La", 0.7697, 0.0846, 0.2498], ["La", 0.6296, 0.7943, 0.5366], ["Si", 0.6005, 0.077, 0.5106], ["O", 0.8298, 0.8529, 0.3341], ["N", 0.1645, 0.9847, 0.3599], ["O", 0.9315, 0.1235, 0.4114], ["N", 0.0684, 0.0778, 0.5127], ["N", 0.7354, 0.7169, 0.8149], ["La", 0.0211, 0.9612, 0.2731], ["La", 0.1779, 0.631, 0.724], ["La", 0.3513, 0.8894, 0.5888], ["O", 0.0912, 0.0271, 0.8095], ["N", 0.2287, 0.9962, 0.6392], ["Si", 0.3039, 0.173, 0.6344], ["La", 0.932, 0.5364, 0.2599], ["O", 0.249, 0.423, 0.3744], ["Si", 0.0994, 0.8543, 0.6726], ["O", 0.7874, 0.565, 0.6499], ["O", 0.2205, 0.3628, 0.5037], ["N", 0.4874, 0.8732, 0.8737], ["N", 0.694, 0.2512, 0.4874], ["O", 0.9051, 0.1711, 0.8224], ["O", 0.0191, 0.7359, 0.4178], ["La", 0.5911, 0.4228, 0.5857], ["O", 0.8313, 0.936, 0.2231], ["O", 0.2063, 0.3381, 0.7834], ["O", 0.4497, 0.8335, 0.6681], ["O", 0.7409, 0.3059, 0.8218], ["N", 0.322, 0.2408, 0.5718], ["Si", 0.4994, 0.8171, 0.7282], ["La", 0.6746, 0.0757, 0.8119], ["N", 0.5313, 0.5512, 0.5319], ["Si", 0.3414, 0.8253, 0.8341], ["N", 0.7067, 0.544, 0.2609], ["O", 0.856, 0.4357, 0.3405], ["La", 0.3888, 0.9806, 0.3013], ["O", 0.2017, 0.2099, 0.6721], ["O", 0.1607, 0.844, 0.7312], ["La", 0.4561, 0.5114, 0.4448], ["O", 0.3274, 0.2328, 0.4568], ["O", 0.4462, 0.7198, 0.4232], ["N", 0.4232, 0.8709, 0.7729], ["O", 0.9103, 0.4291, 0.6277], ["O", 0.6106, 0.1376, 0.7267], ["O", 0.2434, 0.2106, 0.2597], ["O", 0.965, 0.8759, 0.6864], ["O", 0.2536, 0.9051, 0.8411], ["Si", 0.1139, 0.8077, 0.3627], ["La", 0.9844, 0.9437, 0.4359], ["La", 0.0027, 0.3473, 0.3664], ["La", 0.7121, 0.705, 0.7016], ["O", 0.0052, 0.7382, 0.3116], ["La", 0.1473, 0.347, 0.2286], ["H", 0.2512, 0.9945, 0.1986], ["H", 0.4038, 0.5544, 0.2006], ["H", 0.8827, 0.3309, 0.1793], ["H", 0.1934, 0.8322, 0.2095], ["H", 0.1988, 0.4253, 0.9239], ["H", 0.7728, 0.8132, 0.8332], ["H", 0.9215, 0.6057, 0.9135], ["H", 0.4814, 0.8844, 0.9135]]}, "structure_after_r2scan": {"lattice_angstrom": [[11.0, 0.0, 0.0], [-5.5, 9.526, 0.0], [0.0, 0.0, 25.019]], "sites_fractional": [["Mo", 0.1611, 0.7098, 0.0543], ["S", 0.8264, 0.375, 0.9895], ["S", 0.8251, 0.3774, 0.1125], ["Mo", 0.3263, 0.0409, 0.0526], ["S", 0.997, 0.7115, 0.9921], ["S", 0.9909, 0.709, 0.1155], ["Mo", 0.1584, 0.2067, 0.0515], ["S", 0.8262, 0.8742, 0.988], ["S", 0.8236, 0.872, 0.1121], ["Mo", 0.3252, 0.5402, 0.0527], ["S", 0.9916, 0.2075, 0.9895], ["S", 0.9911, 0.2052, 0.1134], ["Mo", 0.4927, 0.8744, 0.0517], ["S", 0.1586, 0.5447, 0.9918], ["S", 0.1585, 0.5394, 0.1159], ["Mo", 0.4947, 0.3748, 0.0519], ["S", 0.1603, 0.0413, 0.9893], ["S", 0.1581, 0.0414, 0.1142], ["Mo", 0.6593, 0.7065, 0.0501], ["S", 0.3275, 0.3736, 0.9906], ["S", 0.3256, 0.3715, 0.1138], ["Mo", 0.8249, 0.0391, 0.0512], ["S", 0.4896, 0.7051, 0.9893], ["S", 0.4949, 0.7082, 0.1138], ["Mo", 0.6587, 0.2072, 0.0518], ["S", 0.3245, 0.8739, 0.9906], ["S", 0.3301, 0.8763, 0.1147], ["Mo", 0.8253, 0.5433, 0.0517], ["S", 0.4919, 0.2067, 0.9896], ["S", 0.4937, 0.2082, 0.1151], ["Mo", 0.9916, 0.8757, 0.0519], ["S", 0.6597, 0.5397, 0.9883], ["S", 0.6591, 0.5429, 0.1139], ["Mo", 0.9925, 0.3743, 0.0522], ["S", 0.6593, 0.0414, 0.9894], ["S", 0.6597, 0.0402, 0.1142], ["O", 0.63, 0.4325, 0.4283], ["O", 0.4478, 0.6575, 0.7459], ["La", 0.0332, 0.162, 0.7537], ["La", 0.9793, 0.4246, 0.8445], ["La", 0.0105, 0.0449, 0.6067], ["O", 0.5055, 0.5466, 0.6425], ["O", 0.7299, 0.9933, 0.4838], ["La", 0.2737, 0.2314, 0.8588], ["La", 0.5211, 0.1929, 0.4214], ["N", 0.4679, 0.9696, 0.4641], ["La", 0.7683, 0.3852, 0.7201], ["N", 0.0883, 0.7226, 0.6394], ["O", 0.6403, 0.5006, 0.7442], ["Si", 0.0024, 0.3463, 0.6443], ["La", 0.6737, 0.4931, 0.835], ["La", 0.9614, 0.2326, 0.4951], ["O", 0.4186, 0.2637, 0.7917], ["O", 0.7218, 0.742, 0.4386], ["O", 0.9071, 0.5915, 0.8803], ["O", 0.9855, 0.173, 0.2999], ["La", 0.037, 0.8043, 0.8185], ["O", 0.0373, 0.4641, 0.4539], ["N", 0.5321, 0.8995, 0.307], ["La", 0.6325, 0.863, 0.3924], ["La", 0.209, 0.1949, 0.3604], ["La", 0.3894, 0.6005, 0.8458], ["La", 0.7379, 0.5978, 0.3581], ["O", 0.7654, 0.8937, 0.616], ["Si", 0.2384, 0.2004, 0.5114], ["O", 0.8543, 0.2727, 0.2202], ["La", 0.4034, 0.4182, 0.7222], ["O", 0.0963, 0.4761, 0.282], ["O", 0.4758, 0.4698, 0.8752], ["La", 0.4644, 0.3234, 0.2477], ["N", 0.907, 0.2354, 0.6941], ["Si", 0.9319, 0.5922, 0.6184], ["N", 0.3789, 0.4949, 0.2367], ["O", 0.4733, 0.2651, 0.6633], ["O", 0.5409, 0.6129, 0.3397], ["O", 0.3399, 0.6896, 0.5461], ["N", 0.9714, 0.5405, 0.7681], ["O", 0.4423, 0.2094, 0.3305], ["La", 0.6283, 0.6979, 0.2494], ["La", 0.2577, 0.7237, 0.4557], ["La", 0.8456, 0.4881, 0.4726], ["La", 0.6997, 0.0599, 0.6506], ["O", 0.1836, 0.4041, 0.8891], ["O", 0.8847, 0.587, 0.5564], ["O", 0.6702, 0.9124, 0.7319], ["O", 0.1626, 0.4695, 0.6614], ["La", 0.3828, 0.0714, 0.7437], ["N", 0.195, 0.8833, 0.2291], ["N", 0.2192, 0.7519, 0.3607], ["O", 0.2174, 0.6878, 0.8381], ["La", 0.297, 0.471, 0.583], ["N", 0.0035, 0.2562, 0.5897], ["N", 0.5786, 0.0107, 0.5669], ["La", 0.3307, 0.6206, 0.3219], ["La", 0.7559, 0.0474, 0.2679], ["La", 0.6135, 0.7885, 0.5432], ["Si", 0.6227, 0.0599, 0.5009], ["O", 0.7954, 0.8518, 0.3232], ["N", 0.1269, 0.9513, 0.3614], ["O", 0.9897, 0.1397, 0.4113], ["N", 0.0731, 0.0575, 0.5159], ["N", 0.7959, 0.7444, 0.8023], ["La", 0.0043, 0.9342, 0.2711], ["La", 0.1788, 0.6364, 0.7263], ["La", 0.3416, 0.8751, 0.5908], ["O", 0.1047, 0.0466, 0.8124], ["N", 0.2486, 0.0048, 0.6455], ["Si", 0.3183, 0.1793, 0.6347], ["La", 0.8963, 0.5036, 0.2591], ["O", 0.2361, 0.4147, 0.3698], ["Si", 0.1094, 0.8639, 0.6749], ["O", 0.7974, 0.5774, 0.6522], ["O", 0.2248, 0.3439, 0.4997], ["N", 0.4904, 0.8678, 0.8749], ["N", 0.719, 0.2358, 0.4835], ["O", 0.9083, 0.1866, 0.8213], ["O", 0.9812, 0.7063, 0.4176], ["La", 0.5974, 0.442, 0.5876], ["O", 0.8221, 0.9256, 0.2169], ["O", 0.2254, 0.3745, 0.7885], ["O", 0.4456, 0.8393, 0.6707], ["O", 0.7313, 0.3089, 0.8245], ["N", 0.3301, 0.2355, 0.5708], ["Si", 0.4979, 0.822, 0.731], ["La", 0.676, 0.0788, 0.812], ["N", 0.5237, 0.5494, 0.5306], ["Si", 0.3522, 0.8524, 0.8379], ["N", 0.6853, 0.5251, 0.2567], ["O", 0.8254, 0.4062, 0.3399], ["La", 0.3571, 0.9616, 0.309], ["O", 0.2164, 0.2221, 0.6708], ["O", 0.1601, 0.848, 0.7351], ["La", 0.4477, 0.4924, 0.4444], ["O", 0.3279, 0.2081, 0.456], ["O", 0.4174, 0.6847, 0.4211], ["N", 0.4217, 0.8772, 0.7751], ["O", 0.9171, 0.4367, 0.6323], ["O", 0.6143, 0.1404, 0.726], ["O", 0.2171, 0.1786, 0.2595], ["O", 0.9779, 0.891, 0.6843], ["O", 0.297, 0.9635, 0.845], ["Si", 0.0796, 0.7769, 0.3633], ["La", 0.9581, 0.9206, 0.4402], ["La", 0.996, 0.3496, 0.3665], ["La", 0.7325, 0.7264, 0.7046], ["O", 0.9707, 0.7094, 0.3115], ["La", 0.1198, 0.3171, 0.231], ["H", 0.2331, 0.95, 0.1973], ["H", 0.3731, 0.5308, 0.1993], ["H", 0.8171, 0.264, 0.1847], ["H", 0.1859, 0.7921, 0.2147], ["H", 0.1851, 0.4172, 0.9272], ["H", 0.8048, 0.8335, 0.8194], ["H", 0.9167, 0.6171, 0.9176], ["H", 0.4917, 0.8842, 0.9149]]}, "definitions": "The barrier for holes is the channel's valence edge less the insulator's, and that for electrons is the insulator's conduction edge less the channel's. By our own rule, the glass's valence edge passes over one filled level for every 20 anions, which in oxides usually puts it 0.2 to 0.7 eV under the highest, and with nitrogen can put it further. Its conduction edge passes over up to as many empty levels that are spread over fewer than ten atoms.", "notes_on_the_results": {"why_null": "Most of this design's stacks have no gap, so charge can cross their interfaces and pin the line-up. The mean barriers are left null, as are those of each stack with no gap."}, "run_times": ["r²SCAN and HSE06 on the channel in our DFT code, 2 runs (3 to 12 atoms): 8 to 30 s each on 16 vCPUs (AMD EPYC, Intel Xeon).", "melt, quench and vibrations of the glass with PET-MAD, 6 runs (98 atoms): 1,778 to 2,466 s each on 4 vCPUs (AMD EPYC).", "r²SCAN relaxation of the glass in our DFT code, 6 runs (98 atoms): 191 to 949 s each on 16 vCPUs (AMD EPYC, Intel Xeon).", "levels of the glass in our DFT code, once with HSE06 and twice with dielectric-dependent PBE0, 6 runs (98 atoms): 305 to 619 s each on 16 vCPUs (AMD EPYC, Intel Xeon).", "melt and quench of the film with PET-MAD, 16 runs (119 atoms): 1,715 to 2,528 s each on 4 vCPUs (AMD EPYC).", "relaxation of the sheet on the film with PET-MAD and D3, 16 runs (155 atoms): 353 to 693 s each on 4 vCPUs (AMD EPYC).", "r²SCAN+rVV10 relaxation of the stack in our DFT code, 15 runs (155 atoms): 92 to 484 s each on 16 vCPUs (AMD EPYC, Intel Xeon).", "r²SCAN+rVV10 relaxation of the stack in our DFT code, with no result as it stopped with an error, 2 runs: 396 to 508 s each on 16 vCPUs (AMD EPYC)."]}